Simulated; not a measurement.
{"formula": "Sr2Ca2Zn", "space_group": "I4/mmm", "property": "magnetic ground state among collinear orders", "method": {"name": "r²SCAN", "program": "dft", "known_error": "On metals with no moment on V to Ni or in an f shell in our tests, it told rightly whether a magnet has a net moment or is an antiferromagnet in 4 of 7, gave moments to 7 of 18 that have no magnetic order, and made weak magnets' moments several times too large. Its competing phases and elements may have used any of our builds. Put on one zero, their energies agreed within 0.13 meV per atom in nine of ten, but about one magnetic run in fifty ended in another state."}, "caution": "Some of these results are doubtful; see the notes after them.", "values": {"magnetic_order": "ferromagnetic", "kind_of_order_is_decided_in_this_method": false, "net_moment_μB_per_formula_unit": 0.17, "magnetisation_T": 0.01, "spin_polarisation_at_fermi_level_percent": -17}, "structure": {"cell": {"a": 3.954, "c": 25.477}, "sites": [["Sr", "4e", 0, 0, 0.4268], ["Ca", "4e", 0, 0, 0.1951], ["Zn", "2a", 0, 0, 0]], "relaxed_in": "r²SCAN", "starting_structure": "a calculated one from the Alexandria database"}, "ground_state": {"method": "r²SCAN", "program": "dft", "energy_above_hull_meV_per_atom": 39}, "notes_on_the_results": {"notes": ["The polarisation is averaged over about 0.1 eV, and is negative since it favours the minority spin.", "The magnetic order is undecided, since a rougher run with opposed spins, which are slight within the atomic spheres, ended near or below parallel spins and wasn't followed up. The values are for the lowest of the other states. The moment lies between the atoms. DFT often gives a metal weak moments that the real one lacks, so this one's may not be real.", "No state is clearly lower than this one, of those found from six collinear starts. One rougher run, whose opposed spins are slight within the atomic spheres, ended 1.5 meV per Zn above parallel spins, and isn't counted among the other states."]}}